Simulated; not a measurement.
{"formula": "WRh2Zn", "space_group": "P4/mmm", "property": "relaxed structure and formation energy", "method": {"name": "r²SCAN", "program": "dft", "known_error": "On alloys and other crystals with few anions or none in our tests, it missed measured formation enthalpies by 0.05 eV per atom and volumes by 1.5% on average. Its competing phases and elements may have used one too. Put on one zero, their energies agreed within 0.13 meV per atom in nine of ten, but about one magnetic run in fifty ended in another state."}, "notes": ["A learned potential took the relaxation's first steps, and DFT finished it. No distortion of lower symmetry was looked for, except any that an order of spins or orbitals brings, so the crystal may be unstable against one.", "The values with spin–orbit coupling rest on a further run, with no atom moved. All the others leave it out.", "The hull is built from a list of measured and predicted phases of these elements, in the same method. Most of those were relaxed by a learned potential and then loosely by DFT, which in a few left the potential's cell as it was.", "In our tests the cohesive energies of 22 transition metals missed by 0.4 eV per atom on average, and a compound carries its elements' errors in proportion.", "The states at the Fermi level are averaged over about 0.1 eV.", "The formation energy is relative to bcc W, fcc Rh and hcp Zn.", "Our list of phases has no other structure of this formula, so none was compared."], "structure": {"cell": {"a": 2.813, "c": 7.073}, "sites": [["W", "1a", 0, 0, 0], ["Rh", "2h", 0.5, 0.5, 0.2568], ["Zn", "1b", 0, 0, 0.5]], "relaxed_in": "r²SCAN", "before_relaxation": {"source": "a calculated one from the Alexandria database", "space_group": "P4/mmm", "cell": {"a": 2.836, "c": 7.182}, "sites": [["W", "1a", 0, 0, 0], ["Rh", "2h", 0.5, 0.5, 0.2549], ["Zn", "1b", 0, 0, 0.5]]}}, "values": {"formation_energy_eV_per_atom": -0.347, "energy_above_hull_meV_per_atom": 4, "cohesive_energy_eV_per_atom": 5.43, "band_gap_eV": 0.0, "states_at_fermi_level_per_eV_per_atom": 0.49, "unenhanced_sommerfeld_coefficient_mJ_per_K2_per_mol_of_atoms": 1.16, "density_g_per_cm3": 13.5, "volume_Å3_per_atom": 13.99, "magnetic_order": "none", "formation_energy_with_spin_orbit_eV_per_atom": -0.338, "band_gap_with_spin_orbit_eV": 0.0, "states_at_fermi_level_with_spin_orbit_per_eV_per_atom": 0.5, "dimensions_of_bonding": 3, "is_polar": false, "nearest_neighbours_Å": {"Rh–Zn": 2.63, "W–Rh": 2.69}, "neighbours": {"W": "8 Rh at 2.69 Å and 4 W at 2.81 Å [cuboctahedron]", "Rh": "4 Zn at 2.63 Å, 4 W at 2.69 Å and 4 Rh at 2.81 Å [cuboctahedron]", "Zn": "8 Rh at 2.63 Å and 4 Zn at 2.81 Å [cuboctahedron]"}, "shortest_distances_of_other_pairs_Å": {"W–Zn": 3.54}, "lowest_mixture_of_other_formulas": [{"formula": "WRh6Zn5", "space_group": "Cmmm", "share_of_atoms": 0.6, "formation_energy_eV_per_atom": -0.452, "structure_is_by_analogy": true}, {"formula": "WRh2", "space_group": "Pnma", "share_of_atoms": 0.3, "formation_energy_eV_per_atom": -0.264, "structure_is_from": "Alexandria"}, {"formula": "W", "share_of_atoms": 0.1}], "energy_above_that_mixture_meV_per_atom": 4}, "notes_on_the_results": {"notes": ["The relaxed crystal is itself among the listed phases, one from Alexandria.", "No lower state came from starting with parallel or opposed spins."]}, "run_times": {"relaxation_and_ground_state": ["The learned potential PET-MAD, first guess at the structure, which DFT may not use (4 atoms): 9 s on 4 vCPUs (Intel Xeon).", "r²SCAN single point, 11 runs: from 7 s (4 atoms, 144 k-points, spin-polarised) to 20 s (8 atoms, 400 k-points, spin-polarised, light settings) on 4 vCPUs (AMD EPYC), summing to 1.9 min.", "r²SCAN relaxation (4 atoms, 726 k-points, 6 steps): 12 s on 4 vCPUs (AMD EPYC).", "r²SCAN relaxation (4 atoms, 3,888 k-points, 5 steps): 13 s on 16 vCPUs (AMD EPYC).", "r²SCAN single point with band energies (4 atoms, 768 k-points, bands at 348 k-points): 14 s on 4 vCPUs (AMD EPYC).", "r²SCAN single point with density of states (4 atoms, 3,200 k-points): 18 s on 4 vCPUs (AMD EPYC).", "r²SCAN+SOC single point with density of states (4 atoms, 3,200 k-points): 16 s on 16 vCPUs (AMD EPYC).", "Together these used 19 vCPU-minutes."]}}